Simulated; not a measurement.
{"formula": "K3Ce2ZrS6", "space_group": "C2/m", "property": "altermagnetism and spin splitting", "method": {"name": "r²SCAN+rVV10", "program": "dft", "known_error": "Its classing of a given order agreed with a second analysis for all 137 antiferromagnets in our tests, so it is as sure as the calculated order and structure."}, "notes": ["These values belong to the calculated collinear order, which may well not be the real one, and another order would have others.", "The remaining notes are on the crystal's structure and ground state.", "r²SCAN leaves the 4f electron of trivalent Ce at the Fermi level, which can make an insulator a metal. A partly filled 4f shell has several states in r²SCAN, and a calculation can end in one that is up to 0.1 eV per atom above the lowest.", "r²SCAN+rVV10 can give a metal moments that are too large, or that the real one lacks, and can choose the wrong order."], "structure": {"cell": {"a": 7.049, "b": 12.223, "c": 7.642, "beta": 108.02}, "sites": [["K", "2a", 0, 0, 0], ["K", "4g", 0, 0.3309, 0], ["Ce", "4h", 0, 0.1657, 0.5], ["Zr", "2d", 0, 0.5, 0.5], ["S", "4i", 0.2581, 0, 0.7071], ["S", "8j", 0.2245, 0.344, 0.7063]], "relaxed_in": "r²SCAN+rVV10", "starting_structure": "a calculated one from the Alexandria database"}, "values": {"is_altermagnet": false, "largest_spin_moment_within_a_sphere_μB": 1.01}, "ground_state": {"method": "r²SCAN+rVV10", "program": "dft", "energy_above_hull_meV_per_atom": 41, "magnetic_order": "antiferromagnetic"}, "notes_on_the_results": {"notes": ["In the calculated order, spins are parallel out to 4.05 Å, and opposed in all of the Ce–Ce pairs at 4.08 Å. The real crystal's pattern can be another.", "It isn't an altermagnet, since a translation takes one spin's atoms to the other's, which makes the two spins' bands the same at every k-point. None of the orders that were searched is one."]}}